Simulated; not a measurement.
{"formula": "MnTaO4", "space_group": "P-1", "property": "orbital make-up of the electronic states", "method": {"name": "r²SCAN+U (U = 1.7 eV on Mn), with Löwdin's projections of the states", "program": "our DFT code", "known_error": "In our tests on eleven compounds of Cr to Ni, VASP's U, which acts on other orbitals than our DFT code's, gave the d states 1 to 9 points more of the valence edge, in one made the lowest empty state another band's, and moved the d states' centre up by up to 0.4 eV and the anion's p down by up to 0.6 in the five where those were compared, while another choice of orbitals often changes a share by 10 to 60% of itself."}, "notes": ["Our DFT code projects the states on free atoms' orbitals, made orthogonal by Löwdin's method, and our own script averages over energy, so counts and shares are approximate.", "A shell's centre is the mean energy of the middle 80% of its filled states, over all its element's atoms, and its marks are the means around their 10% and 90% points. Its count includes its share of the bonds, so a formally empty shell has one too.", "What a shell has below the lowest energy that is counted, as in the 2s bands of N, O and F, is left out, so its count can be short.", "Energies are from the valence-band top, and states are counted down to −12 eV. A shell may have gaps between its marks, so its centre is a mean and needn't be a level. Weight in a distant band can pull a mark far out, and the centre too.", "The U lowers the filled states of the shell that it acts on and raises the empty ones, so these figures depend on its size.", "The shares of the highest filled and the lowest empty state are means over any states that are degenerate with them. Those within 0.3 eV can differ, since a flatter band nearby can outweigh that state.", "The rest of the states lies in shells that aren't named, such as most elements' outer s, or in no orbital, as between the atoms. Most metals' empty p shells aren't projected on, so their neighbours' counts and shares take in part of that weight.", "These states are calculated without spin–orbit coupling, which would split Ta 5d.", "The remaining notes are on the crystal's structure and ground state.", "In our tests on oxides, the gap in r²SCAN with a U missed measured ones by 0.5 eV on average, and was about as often too wide as too narrow.", "r²SCAN+U can choose the wrong magnetic order, or give one to a crystal that really has none."], "caution": "The crystal's structure or ground state is in some doubt; see the notes after the results.", "values": {"filled_shells": {"Mn 3d": {"electrons_per_atom": 4.9, "centre_eV": -3.65, "lower_mark_eV": -5.9, "upper_mark_eV": -1.0}, "Ta 5d": {"electrons_per_atom": 2.3, "centre_eV": -4.5, "lower_mark_eV": -6.1, "upper_mark_eV": -2.0}, "O 2p": {"electrons_per_atom": 5.0, "centre_eV": -3.34, "lower_mark_eV": -5.8, "upper_mark_eV": -1.2}}, "shares_within_0.3_eV_of_the_valence_band_top_percent": {"O 2p": 55, "Mn 3d": 37, "Ta 5d": 4, "the rest": 4}, "shares_within_0.3_eV_of_the_conduction_band_bottom_percent": {"Mn 3d": 52, "O 2p": 28, "Ta 5d": 13, "the rest": 7}, "shares_of_the_highest_filled_state_percent": {"O 2p": 58, "Mn 3d": 36, "Ta 5d": 2, "the rest": 4}, "shares_of_the_lowest_empty_state_percent": {"Mn 3d": 51, "O 2p": 25, "Ta 5d": 18, "the rest": 6}}, "structure": {"cell": {"a": 4.668, "b": 5.002, "c": 5.707, "alpha": 87.1, "beta": 85.89, "gamma": 88.27}, "sites": [["Mn", "2i", 0.0005, 0.2466, 0.3441], ["Ta", "2i", 0.4879, 0.2529, 0.8309], ["O", "2i", 0.2267, 0.9168, 0.388], ["O", "2i", 0.2323, 0.4354, 0.6327], ["O", "2i", 0.2748, 0.4205, 0.1206], ["O", "2i", 0.2801, 0.933, 0.8966]], "relaxed_in": "r²SCAN+U (U = 1.7 eV on Mn)", "starting_structure": "a calculated one from the Materials Project"}, "ground_state": {"method": "r²SCAN+U", "program": "our DFT code", "energy_above_hull_meV_per_atom": 0, "magnetic_order": "antiferromagnetic"}, "notes_on_the_results": {"notes": ["The remaining notes are on the crystal's structure and ground state.", "The electrons with a U may settle in several states, and this is the lowest that a search found in this cell."]}, "run_times": {"this_property": ["Our DFT code, r²SCAN+U single point with density of states (24 atoms, 100 k-points, 900-point k-mesh for the density of states, spin-polarised): 1.9 min on 16 vCPUs (AMD EPYC)."]}}